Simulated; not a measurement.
{"formula": "Ca3Rh(CN)3", "space_group": "P6_3/m", "property": "refractive index and optical absorption", "method": {"name": "r²SCAN by independent particles, moved to HSE06's gap, without excitons, local fields, phonons or spin–orbit coupling", "program": "dft", "known_error": "In our tests on 54 crystals with direct gaps over 1.2 eV, it missed the refractive index measured below the gap by 3% on average, while Abbe numbers were about a quarter too high, and absorption near the edge was often only half the measured."}, "notes": ["The onsets share the error of HSE06's gap. In our tests on 13 compounds of Ru, Rh or Os without moments, to which it gave under 2.3 eV, HSE06's gap was always wider than the measured one, by 0.35 eV on average."], "caution": "Some of these results are doubtful; see the notes after them.", "values": {"refractive_index_at_long_wavelengths": 2.63, "electronic_permittivity": 6.91, "refractive_index_at_589_nm": 3.39, "refractive_index_at_589_nm_by_polarisation": {"across c": 3.81, "along c": 2.34}, "birefringence_at_long_wavelengths": 0.657, "birefringence_at_589_nm": 1.464, "abbe_number": null, "onset_of_direct_absorption_at_1_per_μm_eV": 2.12, "onset_above_band_gap_eV": 0.83, "onset_of_direct_absorption_at_10_per_μm_eV": 2.25, "direct_absorption_at_589_nm_per_μm": 0.98, "efficiency_of_an_ideal_solar_cell_0.5_μm_thick_by_direct_absorption_percent": 16.2}, "structure": {"cell": {"a": 8.543, "c": 5.084}, "sites": [["Ca", "6h", 0.357, 0.0585, 0.25], ["Rh", "2c", "1/3", "2/3", 0.25], ["C", "6h", 0.1313, 0.7, 0.25], ["N", "6h", 0.0157, 0.7452, 0.25]], "relaxed_in": "r²SCAN", "starting_structure": "a guess, made by putting other elements into a known structure and scaling its cell"}, "ground_state": {"method": "r²SCAN", "program": "dft", "energy_above_hull_meV_per_atom": 40, "magnetic_order": "none"}, "notes_on_the_results": {"notes": ["Every transition is moved up by 0.45 eV, which makes the least direct gap 1.68 eV, as in HSE06. The band gap in HSE06 is 1.29 eV, and without phonons nothing is absorbed between the two.", "The transition across r²SCAN's least direct gap, at Γ, is weak: its Kane energy 2|p|²/m is 0.06 eV, as a mean over polarisations (0.00 across c and 0.18 along c). The first transition at that point whose mean Kane energy is 1 eV or more lies 1.54 eV higher.", "Direct absorption that is under 1 per μm, but can still matter in a thick piece, begins at the least direct gap of 1.68 eV.", "Some polarisation reaches 1 per μm at 1.68 eV, and each has done so by 2.04 eV. But they don't all reach it at once until 2.37 eV. By axis, it is first reached at 2.03 eV across c and 1.68 eV along c.", "Up to 9 eV, the mean ε₂, smoothed, has 5 peaks, of which the lowest in energy and the most prominent are 9.9 at 2.5 eV, 8.6 at 3.7 eV, 8.5 at 5.2 eV and 3.0 at 8.0 eV.", "Light of 589 nm lies above the direct gap, so the index there is the real part of a complex one, which we haven't tested and which can change fast with the wavelength. The mean index rises by 0.1250 from 656 to 486 nm, for an Abbe number of 19.2, which doesn't count, since the crystal absorbs at or near those wavelengths.", "Sunlight (AM1.5G) offers 36.0 mA/cm² above the band gap of 1.29 eV, of which a film 500 nm thick on a mirror, with no reflection at its front, absorbs 18.0 by direct transitions. With only the radiative loss of a perfect absorber with that gap, a film's efficiency would be 16.2%. With so indirect a gap a real film also absorbs with a phonon's help, as silicon does, and could be far more efficient.", "The remaining notes are on the crystal's structure and ground state.", "At its size, the gap in r²SCAN is typically 20 to 40% too narrow, by our tests, and can be under half the real one."]}, "run_times": {"this_property": ["HSE06 single point with band energies, 2 runs (20 atoms, 96 k-points): 59 s (bands at 3 k-points) and 66 s (bands at 1 k-point) on 16 vCPUs (AMD EPYC).", "HSE06 single point (20 atoms, 96 k-points): 2.1 min on 16 vCPUs (AMD EPYC).", "r²SCAN single point with independent-particle optics, 2 runs (20 atoms, 112 k-points): 20 s (1 k-point for the optics, 67 empty bands) and 13 min (106 empty bands) on 4 vCPUs (AMD EPYC).", "Together these used 2.0 vCPU-hours."]}}